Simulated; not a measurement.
{"formula": "Mg17PdGa11", "space_group": "Cm", "property": "plasma frequency and Fermi velocity", "method": {"name": "r²SCAN", "program": "The DFT code and BoltzTraP2 26.3.1", "known_error": "In our tests on 28 metals, its plasma frequencies missed the measured ones by 13% in the median and were mostly too high, most of all in the magnets Fe and FeSn, at 1.7 and 2.6 times the measured."}, "notes": ["BoltzTraP2 interpolated the bands from 6167 irreducible k-points. The sums over the Fermi surface are at 300 K, without spin–orbit coupling. The plasma frequency is Drude's, unscreened. All electrons are taken to have one mean free path λ, which isn't calculated. Correlations that make electrons heavier are left out."], "structure": {"cell": {"a": 10.355, "b": 14.537, "c": 8.921, "beta": 125.11}, "sites": [["Mg", "2a", 0, 0, 0], ["Mg", "2a", 0.0023, 0, 0.35], ["Mg", "2a", 0.3159, 0, 0.0479], ["Mg", "2a", 0.3465, 0, 0.683], ["Mg", "2a", 0.6187, 0, 0.6391], ["Mg", "4b", 0.0166, 0.3037, 0.6598], ["Mg", "4b", 0.047, 0.3605, 0.3467], ["Mg", "4b", 0.2012, 0.1976, 0.0318], ["Mg", "4b", 0.334, 0.334, 0.3505], ["Mg", "4b", 0.3458, 0.3451, 0.7316], ["Mg", "4b", 0.4482, 0.1582, 0.9479], ["Pd", "2a", 0.8149, 0, 0.5222], ["Ga", "2a", 0.6324, 0, 0.1698], ["Ga", "4b", 0.094, 0.0924, 0.7119], ["Ga", "4b", 0.1889, 0.1846, 0.5364], ["Ga", "4b", 0.2272, 0.4058, 0.9786], ["Ga", "4b", 0.2808, 0.09, 0.3426], ["Ga", "4b", 0.4982, 0.3158, 0.1573]], "relaxed_in": "r²SCAN", "starting_structure": "a calculated one from the Open Quantum Materials Database"}, "values": {"plasma_frequency_eV": 3.59, "rms_fermi_velocity_1e5_m_per_s": 5.22, "resistivity_times_mean_free_path_1e-16_ohm_m2": 21.5, "lowest_plasma_frequency_eV": 3.47, "highest_plasma_frequency_eV": 3.74, "resistivity_times_mean_free_path_along_best_axis_1e-16_ohm_m2": 20.0, "resistivity_times_mean_free_path_along_worst_axis_1e-16_ohm_m2": 22.7}, "ground_state": {"method": "r²SCAN", "program": "dft", "energy_above_hull_meV_per_atom": 45, "magnetic_order": "none"}, "notes_on_the_results": {"notes": ["The plasma frequency is 3.74 eV at 6° from the normal to the ab plane, 3.54 at 6° from a and 3.47 along b, with a root mean square of 3.59. On their own k-mesh, these sums have 0.34 states per eV and atom at the Fermi level.", "The resistivity times λ is 20.0 × 10⁻¹⁶ Ω m² at 7° from the normal to the ab plane, 21.8 at 7° from a and 22.7 along b, with a harmonic mean of 21.5."]}, "run_times": {"this_property": ["r²SCAN single point with band energies, 17 runs (29 atoms, 90 k-points): from 92 s (bands at 52 k-points) to 15 min (bands at 1,028 k-points) on 16 vCPUs, summing to 2.3 h.", "BoltzTraP2, band interpolation and Boltzmann transport, 5 runs (29 atoms, 10 bands): from 3 s (52 irreducible k-points) to 22 s (2,062 irreducible k-points) on 4 vCPUs (AMD EPYC), summing to 38 s.", "BoltzTraP2, band interpolation and Boltzmann transport (29 atoms, 10 bands, 6,167 irreducible k-points): 2.1 min on 32 vCPUs (Intel Xeon).", "Together these used 38 vCPU-hours."]}}